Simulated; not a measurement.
{"formula": "SrGa2O4", "space_group": "P2_1", "property": "infrared spectrum", "method": {"name": "r²SCAN, from the harmonic vibrations at Γ and the Born charges", "program": "dft", "known_error": "In our tests of r²SCAN on 200 measured infrared and Raman lines of 41 crystals, half of the frequencies were within 1.6% and nine in ten within 7%, soft ones worst, but no intensity was compared with a measurement."}, "notes": ["By symmetry, the optical modes are 41A + 40B, seen in both Raman and infrared spectra.", "Only a few kinds of bond are examined in naming a mode's motion, so it may also stretch others.", "The lines are at their harmonic, transverse frequencies. Stability away from Γ wasn't calculated. Intensities are areas, averaged over directions and for a mole of the formula as it's written. A relative one has the largest as 100. Brackets give the direction of the field that is absorbed. Only the main shares of the kinetic energy are given.", "The remaining notes are on the crystal's structure and ground state.", "The gap in r²SCAN is typically 20 to 30% too narrow, by our tests."], "caution": "Some of these results are doubtful; see the notes after them.", "structure": {"cell": {"a": 5.316, "b": 8.984, "c": 8.496, "beta": 93.77}, "sites": [["Sr", "2a", 0.1964, 0, 0.0361], ["Sr", "2a", 0.2459, 0.008, 0.49], ["Ga", "2a", 0.1927, 0.6756, 0.3242], ["Ga", "2a", 0.2239, 0.6726, 0.7159], ["Ga", "2a", 0.2694, 0.3449, 0.2024], ["Ga", "2a", 0.2942, 0.333, 0.8094], ["O", "2a", 0.0627, 0.7931, 0.852], ["O", "2a", 0.0894, 0.4841, 0.7298], ["O", "2a", 0.0961, 0.7361, 0.5201], ["O", "2a", 0.1165, 0.1568, 0.7898], ["O", "2a", 0.3419, 0.4925, 0.3469], ["O", "2a", 0.3694, 0.4075, 0.0103], ["O", "2a", 0.3944, 0.8293, 0.2699], ["O", "2a", 0.4293, 0.1685, 0.2643]], "relaxed_in": "r²SCAN", "starting_structure": "a guess, made by putting other elements into another crystal's structure, and relaxing or resizing it with learned potentials"}, "values": {"infrared_active_lines": 81, "strongest_line_cm-1": 506, "its_intensity_km_per_mol": 428, "total_intensity_km_per_mol": 3784, "highest_polar_longitudinal_frequency_cm-1": 801, "lines": [{"frequency_cm-1": 66, "symmetry": "B (⊥ b)", "relative_intensity": 3, "raman_active": true, "kinetic_energy": "Sr 45%, O 32%, Ga 24%"}, {"frequency_cm-1": 70, "symmetry": "A (∥ b)", "relative_intensity": 2, "raman_active": true, "kinetic_energy": "Ga 39%, O 31%, Sr 30%"}, {"frequency_cm-1": 89, "symmetry": "A (∥ b)", "relative_intensity": 0, "raman_active": true, "kinetic_energy": "Ga 43%, Sr 32%, O 25%"}, {"frequency_cm-1": 92, "symmetry": "A (∥ b)", "relative_intensity": 2, "raman_active": true, "kinetic_energy": "Sr 61%, Ga 25%"}, {"frequency_cm-1": 93, "symmetry": "B (⊥ b)", "relative_intensity": 0, "raman_active": true, "kinetic_energy": "Ga 54%, O 38%"}, {"frequency_cm-1": 98, "symmetry": "B (⊥ b)", "relative_intensity": 5, "raman_active": true, "kinetic_energy": "Sr 47%, Ga 34%, O 18%"}, {"frequency_cm-1": 98, "symmetry": "A (∥ b)", "relative_intensity": 1, "raman_active": true, "kinetic_energy": "Ga 45%, O 29%, Sr 26%"}, {"frequency_cm-1": 107, "symmetry": "A (∥ b)", "relative_intensity": 0, "raman_active": true, "kinetic_energy": "Sr 65%, O 18%, Ga 16%"}, {"frequency_cm-1": 109, "symmetry": "B (⊥ b)", "relative_intensity": 2, "raman_active": true, "kinetic_energy": "Sr 79%"}, {"frequency_cm-1": 113, "symmetry": "A (∥ b)", "relative_intensity": 1, "raman_active": true, "kinetic_energy": "Sr 62%, Ga 21%, O 17%"}, {"frequency_cm-1": 114, "symmetry": "A (∥ b)", "relative_intensity": 0, "raman_active": true, "kinetic_energy": "Sr 48%, Ga 31%, O 21%"}, {"frequency_cm-1": 118, "symmetry": "B (⊥ b)", "relative_intensity": 0, "raman_active": true, "kinetic_energy": "Ga 55%, O 33%"}, {"frequency_cm-1": 123, "symmetry": "B (⊥ b)", "relative_intensity": 4, "raman_active": true, "kinetic_energy": "Sr 67%, O 18%"}, {"frequency_cm-1": 129, "symmetry": "A (∥ b)", "relative_intensity": 0, "raman_active": true, "kinetic_energy": "Sr 57%, O 22%, Ga 21%"}, {"frequency_cm-1": 133, "symmetry": "A (∥ b)", "relative_intensity": 0, "raman_active": true, "kinetic_energy": "Ga 53%, Sr 24%, O 23%"}, {"frequency_cm-1": 136, "symmetry": "B (⊥ b)", "relative_intensity": 7, "raman_active": true, "kinetic_energy": "Sr 40%, O 31%, Ga 29%"}, {"frequency_cm-1": 144, "symmetry": "A (∥ b)", "relative_intensity": 7, "raman_active": true, "kinetic_energy": "Sr 43%, Ga 31%, O 26%"}, {"frequency_cm-1": 145, "symmetry": "B (⊥ b)", "relative_intensity": 0, "raman_active": true, "kinetic_energy": "Ga 44%, Sr 37%, O 20%"}, {"frequency_cm-1": 149, "symmetry": "A (∥ b)", "relative_intensity": 7, "raman_active": true, "kinetic_energy": "Sr 42%, Ga 34%, O 24%"}, {"frequency_cm-1": 164, "symmetry": "B (⊥ b)", "relative_intensity": 16, "raman_active": true, "kinetic_energy": "Sr 66%, Ga 26%"}, {"frequency_cm-1": 168, "symmetry": "A (∥ b)", "relative_intensity": 1, "raman_active": true, "kinetic_energy": "Ga 49%, O 45%"}, {"frequency_cm-1": 175, "symmetry": "B (⊥ b)", "relative_intensity": 1, "raman_active": true, "kinetic_energy": "O 42%, Ga 39%, Sr 19%"}, {"frequency_cm-1": 180, "symmetry": "A (∥ b)", "relative_intensity": 0, "raman_active": true, "kinetic_energy": "Ga 54%, O 40%"}, {"frequency_cm-1": 181, "symmetry": "B (⊥ b)", "relative_intensity": 0, "raman_active": true, "kinetic_energy": "Ga 43%, O 32%, Sr 25%"}, {"frequency_cm-1": 186, "symmetry": "B (⊥ b)", "relative_intensity": 0, "raman_active": true, "kinetic_energy": "Ga 39%, Sr 32%, O 29%"}, {"frequency_cm-1": 187, "symmetry": "A (∥ b)", "relative_intensity": 2, "raman_active": true, "kinetic_energy": "O 57%, Ga 28%, Sr 16%"}, {"frequency_cm-1": 191, "symmetry": "A (∥ b)", "relative_intensity": 0, "raman_active": true, "kinetic_energy": "O 57%, Ga 28%, Sr 15%"}, {"frequency_cm-1": 192, "symmetry": "B (⊥ b)", "relative_intensity": 1, "raman_active": true, "kinetic_energy": "O 45%, Ga 42%"}, {"frequency_cm-1": 202, "symmetry": "B (⊥ b)", "relative_intensity": 0, "raman_active": true, "kinetic_energy": "O 57%, Ga 32%"}, {"frequency_cm-1": 214, "symmetry": "B (⊥ b)", "relative_intensity": 0, "raman_active": true, "kinetic_energy": "O 54%, Ga 38%"}, {"frequency_cm-1": 224, "symmetry": "B (⊥ b)", "relative_intensity": 0, "raman_active": true, "kinetic_energy": "O 57%, Ga 32%"}, {"frequency_cm-1": 228, "symmetry": "A (∥ b)", "relative_intensity": 0, "raman_active": true, "kinetic_energy": "Ga 57%, O 30%"}, {"frequency_cm-1": 240, "symmetry": "A (∥ b)", "relative_intensity": 6, "raman_active": true, "kinetic_energy": "Ga 50%, O 45%"}, {"frequency_cm-1": 245, "symmetry": "A (∥ b)", "relative_intensity": 0, "raman_active": true, "kinetic_energy": "O 56%, Ga 41%"}, {"frequency_cm-1": 247, "symmetry": "B (⊥ b)", "relative_intensity": 0, "raman_active": true, "kinetic_energy": "O 53%, Ga 45%"}, {"frequency_cm-1": 255, "symmetry": "B (⊥ b)", "relative_intensity": 9, "raman_active": true, "kinetic_energy": "Ga 49%, O 48%"}, {"frequency_cm-1": 259, "symmetry": "A (∥ b)", "relative_intensity": 3, "raman_active": true, "kinetic_energy": "Ga 49%, O 48%"}, {"frequency_cm-1": 263, "symmetry": "B (⊥ b)", "relative_intensity": 13, "raman_active": true, "kinetic_energy": "Ga 75%, O 23%"}, {"frequency_cm-1": 264, "symmetry": "A (∥ b)", "relative_intensity": 8, "raman_active": true, "kinetic_energy": "Ga 61%, O 35%"}, {"frequency_cm-1": 269, "symmetry": "B (⊥ b)", "relative_intensity": 45, "raman_active": true, "kinetic_energy": "Ga 50%, O 48%"}, {"frequency_cm-1": 271, "symmetry": "A (∥ b)", "relative_intensity": 1, "raman_active": true, "kinetic_energy": "O 66%, Ga 32%"}, {"frequency_cm-1": 278, "symmetry": "A (∥ b)", "relative_intensity": 0, "raman_active": true, "kinetic_energy": "O 48%, Ga 48%"}, {"frequency_cm-1": 284, "symmetry": "B (⊥ b)", "relative_intensity": 15, "raman_active": true, "kinetic_energy": "O 62%, Ga 38%"}, {"frequency_cm-1": 304, "symmetry": "A (∥ b)", "relative_intensity": 9, "raman_active": true, "kinetic_energy": "O 76%, Ga 23%"}, {"frequency_cm-1": 307, "symmetry": "B (⊥ b)", "relative_intensity": 15, "raman_active": true, "kinetic_energy": "O 68%, Ga 28%"}, {"frequency_cm-1": 310, "symmetry": "A (∥ b)", "relative_intensity": 11, "raman_active": true, "kinetic_energy": "O 73%, Ga 24%"}, {"frequency_cm-1": 326, "symmetry": "B (⊥ b)", "relative_intensity": 35, "raman_active": true, "kinetic_energy": "O 82%, Ga 17%"}, {"frequency_cm-1": 344, "symmetry": "B (⊥ b)", "relative_intensity": 20, "raman_active": true, "kinetic_energy": "O 77%, Ga 21%"}, {"frequency_cm-1": 355, "symmetry": "A (∥ b)", "relative_intensity": 0, "raman_active": true, "kinetic_energy": "O 87%"}, {"frequency_cm-1": 436, "symmetry": "A (∥ b)", "relative_intensity": 9, "raman_active": true, "kinetic_energy": "O 81%, Ga 19%"}, {"frequency_cm-1": 439, "symmetry": "B (⊥ b)", "relative_intensity": 3, "raman_active": true, "kinetic_energy": "O 85%"}, {"frequency_cm-1": 444, "symmetry": "B (⊥ b)", "relative_intensity": 10, "raman_active": true, "kinetic_energy": "O 74%, Ga 26%"}, {"frequency_cm-1": 446, "symmetry": "A (∥ b)", "relative_intensity": 42, "raman_active": true, "kinetic_energy": "O 78%, Ga 22%"}, {"frequency_cm-1": 455, "symmetry": "A (∥ b)", "relative_intensity": 1, "raman_active": true, "kinetic_energy": "O 72%, Ga 28%"}, {"frequency_cm-1": 456, "symmetry": "B (⊥ b)", "relative_intensity": 14, "raman_active": true, "kinetic_energy": "O 81%, Ga 18%"}, {"frequency_cm-1": 473, "symmetry": "B (⊥ b)", "relative_intensity": 1, "raman_active": true, "kinetic_energy": "O 87%", "motion": "stretches Ga–O"}, {"frequency_cm-1": 487, "symmetry": "A (∥ b)", "relative_intensity": 6, "raman_active": true, "kinetic_energy": "O 87%", "motion": "stretches Ga–O"}, {"frequency_cm-1": 506, "symmetry": "B (⊥ b)", "relative_intensity": 100, "raman_active": true, "kinetic_energy": "O 75%, Ga 25%", "motion": "stretches Ga–O"}, {"frequency_cm-1": 508, "symmetry": "A (∥ b)", "relative_intensity": 49, "raman_active": true, "kinetic_energy": "O 80%, Ga 20%", "motion": "stretches Ga–O"}, {"frequency_cm-1": 515, "symmetry": "A (∥ b)", "relative_intensity": 2, "raman_active": true, "kinetic_energy": "O 76%, Ga 24%", "motion": "stretches Ga–O"}, {"frequency_cm-1": 519, "symmetry": "A (∥ b)", "relative_intensity": 13, "raman_active": true, "kinetic_energy": "O 79%, Ga 21%", "motion": "stretches Ga–O"}, {"frequency_cm-1": 525, "symmetry": "B (⊥ b)", "relative_intensity": 7, "raman_active": true, "kinetic_energy": "O 82%, Ga 18%", "motion": "stretches Ga–O"}, {"frequency_cm-1": 532, "symmetry": "B (⊥ b)", "relative_intensity": 19, "raman_active": true, "kinetic_energy": "O 76%, Ga 24%", "motion": "stretches Ga–O"}, {"frequency_cm-1": 557, "symmetry": "A (∥ b)", "relative_intensity": 0, "raman_active": true, "kinetic_energy": "O 79%, Ga 21%", "motion": "stretches Ga–O"}, {"frequency_cm-1": 572, "symmetry": "B (⊥ b)", "relative_intensity": 16, "raman_active": true, "kinetic_energy": "O 79%, Ga 21%", "motion": "stretches Ga–O"}, {"frequency_cm-1": 642, "symmetry": "A (∥ b)", "relative_intensity": 26, "raman_active": true, "kinetic_energy": "O 90%", "motion": "stretches Ga–O"}, {"frequency_cm-1": 645, "symmetry": "B (⊥ b)", "relative_intensity": 18, "raman_active": true, "kinetic_energy": "O 89%", "motion": "stretches Ga–O"}, {"frequency_cm-1": 657, "symmetry": "A (∥ b)", "relative_intensity": 0, "raman_active": true, "kinetic_energy": "O 89%", "motion": "stretches Ga–O"}, {"frequency_cm-1": 662, "symmetry": "B (⊥ b)", "relative_intensity": 97, "raman_active": true, "kinetic_energy": "O 90%", "motion": "stretches Ga–O"}, {"frequency_cm-1": 672, "symmetry": "A (∥ b)", "relative_intensity": 16, "raman_active": true, "kinetic_energy": "O 91%", "motion": "stretches Ga–O"}, {"frequency_cm-1": 673, "symmetry": "B (⊥ b)", "relative_intensity": 70, "raman_active": true, "kinetic_energy": "O 91%", "motion": "stretches Ga–O"}, {"frequency_cm-1": 677, "symmetry": "A (∥ b)", "relative_intensity": 6, "raman_active": true, "kinetic_energy": "O 90%", "motion": "stretches Ga–O"}, {"frequency_cm-1": 695, "symmetry": "B (⊥ b)", "relative_intensity": 19, "raman_active": true, "kinetic_energy": "O 90%", "motion": "stretches Ga–O"}, {"frequency_cm-1": 703, "symmetry": "A (∥ b)", "relative_intensity": 54, "raman_active": true, "kinetic_energy": "O 89%", "motion": "stretches Ga–O"}, {"frequency_cm-1": 743, "symmetry": "B (⊥ b)", "relative_intensity": 1, "raman_active": true, "kinetic_energy": "O 93%", "motion": "stretches Ga–O"}, {"frequency_cm-1": 744, "symmetry": "A (∥ b)", "relative_intensity": 0, "raman_active": true, "kinetic_energy": "O 96%", "motion": "stretches Ga–O"}, {"frequency_cm-1": 752, "symmetry": "B (⊥ b)", "relative_intensity": 6, "raman_active": true, "kinetic_energy": "O 92%", "motion": "stretches Ga–O"}, {"frequency_cm-1": 763, "symmetry": "B (⊥ b)", "relative_intensity": 3, "raman_active": true, "kinetic_energy": "O 92%", "motion": "stretches Ga–O"}, {"frequency_cm-1": 771, "symmetry": "A (∥ b)", "relative_intensity": 0, "raman_active": true, "kinetic_energy": "O 94%", "motion": "stretches Ga–O"}, {"frequency_cm-1": 788, "symmetry": "B (⊥ b)", "relative_intensity": 12, "raman_active": true, "kinetic_energy": "O 96%", "motion": "stretches Ga–O"}, {"frequency_cm-1": 790, "symmetry": "A (∥ b)", "relative_intensity": 2, "raman_active": true, "kinetic_energy": "O 95%", "motion": "stretches Ga–O"}]}, "ground_state": {"method": "r²SCAN", "program": "dft", "energy_above_hull_meV_per_atom": 7, "magnetic_order": "none"}, "notes_on_the_results": {"notes": ["The second strongest line, at 662 cm⁻¹, is 97% as strong as the strongest, so a small error could make them change places.", "The Born charges, as means over directions and each element's atoms, are 2.48 for Sr, 2.67 for Ga and −1.95 for O. A line's dipole needn't follow from the mean Born charges, since their principal values run from −2.76 to −1.29 for O.", "The remaining notes are on the crystal's structure and ground state.", "The crystal lies 7 meV per atom above another structure of this formula, one from the Materials Project in space group P2_1/c."]}, "run_times": {"this_property": ["r²SCAN DFPT Γ-point phonons, permittivity and Born charges with their ground state (28 atoms, 24 k-points, further k-points of its own for the field's response): 6.7 min on 16 vCPUs (Intel Xeon)."]}}